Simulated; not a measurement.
{"title": "Ga(CH₃)₃(g) → Ga(CH₃)₂* + CH₃*, at two bonded surface atoms (bare Al and bare As) on GaAs(110)", "sort": "dissociative adsorption", "process": "epitaxy on GaAs from the vapour, or its doping, pretreatment or contamination", "equation": "Ga(CH₃)₃(g) → Ga(CH₃)₂* + CH₃*", "surface": "GaAs(110): unreconstructed, and the face of cleavage rather than the usual one of growth. It is clean. The site is two bonded surface atoms (Al and As), which are bare. In the equation, * marks a group on the surface.", "molecules": ["trimethylgallium"], "series": [{"series": "dissociative adsorption, as the site's atoms change (reaction: Ga(CH₃)₃(g) → Ga(CH₃)₂* + CH₃*; crystal: GaAs; face: (110); cover of the other sites: none; site: two bonded surface atoms)", "what_changes": "the site's atoms", "here": "at two bonded surface atoms (bare Al and bare As)"}, {"series": "dissociative adsorption, as the reaction changes (crystal: GaAs; face: (110); cover of the other sites: none; at two bonded surface atoms (bare Al and bare As))", "what_changes": "the reaction", "here": "Ga(CH₃)₃(g) → Ga(CH₃)₂* + CH₃*"}], "method": {"slab": "The slab has 5 atomic layers, and was built at the bulk's r²SCAN+rVV10 lattice constants. Its lowest layer is held, as is the underside's ending of H. The top's reconstruction and cover were chosen, and weren't tested against others. For this record DFT relaxed all but the 24 held atoms of the slab's 72 (AlGa₂₉As₃₀H₁₂), in a periodic cell of 11.98 by 11.30 Å at 90° (1.35 nm²) that is 27.5 Å high.", "dft": "Plane-wave PAW DFT in our DFT code, with a cutoff of 510 eV (around which the plane waves fade out), a 2×2 mesh of k-points shifted from Γ by 0.5 and 0.5 of a step, Gaussian smearing of 0.02 eV and a dipole correction. Each gas is one molecule in a box, at the same cutoff. Structures were converged on r²SCAN+rVV10's own forces, to 0.03 eV/Å unless a doubt says otherwise, by our optimiser, in which a learned potential only chooses the next point. Each energy is then a single point with a search for lower electronic states, magnetic ones included. The values in HSE06-D3(BJ), rev-vdW-DF2, RPBE and ωB97M-V are such single points on r²SCAN+rVV10's structures, and not those methods' own minima or saddles. RPBE has no dispersion term, so can put a state that dispersion binds, as it does a large adsorbed molecule, far too high.", "search": "Paths were searched with the potential PET-MAD (PET-MAD-S 1.6, learned from r²SCAN without spin), with D3(BJ) added. From 2 choices of reacting atoms it relaxed 80 poses with the bonds half made, tried to climb from 14 of them to saddles, and drove the bonds from 10 other starts, and found 5 paths, repeats included. The choices were of these sorts: Ga(CH₃)₂ goes to the Al atom and CH₃ to the As atom; Ga(CH₃)₂ goes to the As atom and CH₃ to the Al atom. One of the lowest paths was then tried in DFT. A lower path, or another reaction altogether, may exist. Any barrier between the gas and the path's start wasn't searched for in DFT.", "zero_point_terms": "They are harmonic, from the vibrations of 19 atoms at and around the reacting bonds, with all the others held. Each is for r²SCAN+rVV10's own states, and needn't suit a method whose value is between others."}, "known_errors": ["This sort of step missed our check against measurements. Against 3 measured activation energies of hydrides' and HCl's sticking on Si(001) and Ge(001), with zero-point terms added and the lowest of our mechanisms for each, r²SCAN+rVV10 was off by 0.33 eV on average (98% of their mean size), and too low in each. On the same structures the error was 0.26 eV (77%) in HSE06-D3(BJ), 0.21 eV (62%) in rev-vdW-DF2, 0.19 eV (57%) in RPBE. An apparent activation energy of sticking is only a rough measure of the saddle's energy from the gas.", "In 94 random steps of this kind, a second search with two to four times the tries found a path more than 0.1 eV lower, or one with no barrier, in 6, where barriers averaged 1.0 eV. Six slower ones hadn't ended, and neither search can find a mechanism that wasn't among its routes.", "On our structures, mostly of non-metals, VASP's single points repeated 133 of r²SCAN+rVV10's barriers to 0.008 eV on average (1% of their mean size), and 159 reaction energies to 0.012 eV (1%). A finer k-mesh moved such values by under 0.01 eV on average (under 1%), and by 0.17 eV at most.", "Energies are electronic ones, extrapolated to no smearing, with no zero-point, thermal or entropy terms and no spin–orbit coupling. They hold for this slab and coverage, and the slab's size wasn't varied for this case."], "reacting_bonds": {"site_and_mechanism": "Ga(CH₃)₂ goes to the As atom and CH₃ to the Al atom", "bonds_to_form": ["Ga73–As2", "C74–Al5"], "bonds_to_break": ["Ga73–C74"]}, "outcome": "No barrier was found along this path. DFT followed it downhill to the reacted state. It starts 0.37 eV below the reactants apart, with the gas's nearest atom 3.2 Å from one of the surface's.", "values": [{"quantity": "barrier from the path's start to its end", "definition": "No saddle was found, in r²SCAN+rVV10. The other methods didn't test that.", "eV": {"r²SCAN+rVV10": 0.0}}, {"quantity": "reaction energy", "definition": "The energy of the path's end less that of the reactants apart. It's negative where the step releases energy. The product is the minimum in which this path ends, and may not be the lowest.", "eV": {"r²SCAN+rVV10": -1.69, "HSE06-D3(BJ)": -1.91, "rev-vdW-DF2": -1.45, "RPBE": -0.41, "ωB97M-V": -1.76}, "agreement": "The slab's 4 methods with dispersion agree on the sign, and span 0.46 eV, or 27% of r²SCAN+rVV10's value. RPBE, without dispersion, has the same sign as r²SCAN+rVV10.", "zero_point_term_to_add_eV": {"r²SCAN+rVV10": 0.04}}], "states": {"about": "All of these are r²SCAN+rVV10's, unless a key names another method. An atom's number is its place in the cell, and a bonded neighbour is any atom within about 1.3 times the sum of the covalent radii, which at a saddle can be a mere contact. Energies count from the surface before the step, with any arriving gas far away. A slab's gap and edges are those of the whole thin slab at its k-points, surface states and underside included, so they aren't the material's own. Those points omit Γ, so they can overstate even the slab's gap, and serve only to compare states. Where a molecule has no bound empty level, its LUMO is a state of its box. The dipole is the whole cell's, and is positive where its positive end is on top.", "in_order": [{"state": "the surface before the step", "is": "a minimum", "bonded_neighbours_Å": {"As2": "Ga4 2.42, Ga14 2.47, Al5 2.42", "Al5": "As17 2.41, As2 2.42, As3 2.42"}, "bader_charges_e": {"As2": -1.08, "Al5": 1.95}, "gap_eV": {"r²SCAN+rVV10": 1.74, "HSE06-D3(BJ)": 2.12}, "band_edges_from_the_vacuum_eV": {"r²SCAN+rVV10": {"highest_filled": -5.48, "lowest_empty": -3.74}, "HSE06-D3(BJ)": {"highest_filled": -5.66, "lowest_empty": -3.54}}, "dipole_e_Å": -0.11}, {"state": "the arriving gas", "is": "a molecule of GaC₃H₉", "lengths_Å": {"Ga73–C74": 1.96}, "bonded_neighbours_Å": {"Ga73": "C78 1.96, C74 1.96, C82 1.96", "C74": "H76 1.09, H77 1.09, H75 1.09, Ga73 1.96"}, "bader_charges_e": {"Ga73": 1.31, "C74": -0.41}, "homo_lumo_gap_eV": {"r²SCAN+rVV10": 5.45, "HSE06-D3(BJ)": 6.18}}, {"state": "the path's start", "is": "no minimum, but the point from which DFT's free relaxation began, as the potential's search placed it", "energy_eV": -0.37, "lengths_Å": {"Ga73–As2": 3.99, "C74–Al5": 3.57, "Ga73–C74": 1.97}}, {"state": "the path's end", "is": "a minimum", "energy_eV": -1.69, "lengths_Å": {"Ga73–As2": 2.43, "C74–Al5": 1.96, "Ga73–C74": 4.79}, "bonded_neighbours_Å": {"As2": "Ga4 2.42, Ga73 2.43, Ga14 2.47, Al5 2.54", "Al5": "C74 1.96, As3 2.46, As17 2.49, As2 2.54", "Ga73": "C82 1.95, C78 1.95, As2 2.43", "C74": "H77 1.09, H76 1.09, H75 1.10, Al5 1.96"}, "bader_charges_e": {"As2": -1.05, "Al5": 2.18, "Ga73": 1.14, "C74": -0.74, "sum over the atoms from the gas": -0.41}, "gap_eV": {"r²SCAN+rVV10": 1.79, "HSE06-D3(BJ)": 2.18}, "dipole_e_Å": 0.17}]}, "structures": {"about": "Positions in Å of the reacting groups and the atoms that hold them, with the vacuum along +z. The slab is periodic in its plane, so two bonded atoms may be printed a cell apart. The minima and saddles are r²SCAN+rVV10's.", "the path's start": "As2 4.01 1.18 15.53; As3 8.02 1.15 15.51; Ga4 2.01 2.36 14.86; Al5 6.02 2.37 14.89; Ga14 4.02 -0.04 13.37; As17 6.01 4.18 13.28; Ga73 5.28 2.76 18.97; C74 6.49 3.99 18.03; H75 6.76 4.77 18.76; H76 7.43 3.53 17.71; H77 6.03 4.53 17.20; C78 6.04 1.29 20.01; H79 6.31 1.69 21.00; H80 5.33 0.48 20.18; H81 6.95 0.89 19.56; C82 3.37 3.21 19.09; H83 3.09 4.02 18.42; H84 2.74 2.34 18.90; H85 3.16 3.54 20.11", "the path's end": "As2 4.02 1.32 15.24; As3 8.00 1.12 15.50; Ga4 1.87 2.35 14.82; Al5 6.13 2.72 15.40; Ga14 4.01 -0.09 13.21; As17 6.00 4.11 13.34; Ga73 3.89 -0.57 16.76; C74 5.96 3.74 17.07; H75 5.93 3.05 17.92; H76 6.81 4.41 17.22; H77 5.05 4.35 17.09; C78 5.61 -1.24 17.40; H79 5.95 -0.60 18.22; H80 5.52 -2.26 17.78; H81 6.40 -1.19 16.64; C82 2.17 -1.22 17.40; H83 1.76 -0.50 18.12; H84 1.42 -1.30 16.61; H85 2.28 -2.19 17.90"}, "run_times": ["relaxations with the learned potential PET-MAD and D3(BJ) (72 atoms): 17 s on 8 vCPUs (AMD EPYC).", "search for the step's paths with the learned potential PET-MAD and D3(BJ) (85 atoms): 1,366 s on 16 vCPUs (Intel Xeon).", "r²SCAN+rVV10 relaxation in our DFT code, with the learned potential PET-MAD choosing the steps (72 atoms): 137 s on 16 vCPUs (Intel Xeon).", "r²SCAN+rVV10 single point in our DFT code, with a search for lower electronic states, 3 runs (72 to 85 atoms): 113 to 303 s each on 16 vCPUs (AMD EPYC, Intel Xeon).", "r²SCAN+rVV10 relaxation of a molecule in our DFT code, with the learned potential PET-MAD choosing the steps (13 atoms): 19 s on 8 vCPUs (AMD EPYC).", "r²SCAN+rVV10 single point of a molecule in our DFT code, with a search for lower electronic states (13 atoms): 30 s on 8 vCPUs (AMD EPYC).", "r²SCAN+rVV10 search for saddles and their ends in our DFT code, with the learned potential PET-MAD choosing the steps (85 atoms): 1,176 s on 16 vCPUs (Intel Xeon).", "rev-vdW-DF2 single point of a molecule in our DFT code, with a search for lower electronic states (13 atoms): 15 s on 8 vCPUs (AMD EPYC).", "RPBE single point of a molecule in our DFT code, with a search for lower electronic states (13 atoms): 14 s on 8 vCPUs (AMD EPYC).", "HSE06-D3(BJ) single point of a molecule in our DFT code, with a search for lower electronic states (13 atoms): 25 s on 8 vCPUs (AMD EPYC).", "ωB97M-V single point of a molecule in our DFT code, with a search for lower electronic states (13 atoms): 55 s on 8 vCPUs (AMD EPYC).", "rev-vdW-DF2 single point in our DFT code, with a search for lower electronic states, 2 runs (72 to 85 atoms): 150 to 163 s each on 16 vCPUs (Intel Xeon).", "RPBE single point in our DFT code, with a search for lower electronic states, 2 runs (72 to 85 atoms): 84 to 103 s each on 16 vCPUs (AMD EPYC).", "HSE06-D3(BJ) single point in our DFT code, with a search for lower electronic states, 2 runs (72 to 85 atoms): 709 to 1,188 s each on 16 vCPUs (AMD EPYC, Intel Xeon).", "ωB97M-V single point in our DFT code, with a search for lower electronic states, 2 runs (72 to 85 atoms): 2,228 to 2,844 s each on 16 vCPUs (AMD EPYC).", "r²SCAN+rVV10 force constants by finite differences in our DFT code, 2 runs (72 to 85 atoms): 1,046 to 4,198 s each on 16 vCPUs (AMD EPYC 9755, Intel Xeon).", "r²SCAN+rVV10 force constants by finite differences in our DFT code (13 atoms): 217 s on 8 vCPUs (AMD EPYC)."]}